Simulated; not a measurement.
{"property": "binding energies and charge levels of a defect pair", "host": "rock-salt MgO", "formula": "MgO", "space_group": "Fm-3m", "defect": "a vacancy of Mg next to a vacancy of O", "symbol": "v_Mg–v_O", "method": "The defects' values and the gaps are calculated by DFT, and not measured. The main ones are the hybrid HSE06's, with PBE0's and r²SCAN's beside them where those were obtained. The program is the DFT code (and for some runs version 0.2.0), a plane-wave PAW code, at 420 eV, with one mean-value k-point in each supercell. In every functional the cell is held at r²SCAN's lattice, and the host's sites and the distances between them are r²SCAN's. At each charge r²SCAN relaxed many starts in the small cell (sites, bonds made or broken, spins and random moves), and the best of those in the main cell. HSE06 then relaxed the best few at the charges that might be stable, with further starts where a carrier might settle on one atom. PBE0, whose gap is wider, relaxed HSE06's lowest states again. Charged cells have Kumagai and Oba's correction (Phys. Rev. B 89, 195205), by our own code, with the static permittivity. Band edges are the perfect crystal's in the same functional, a hybrid's from a coarse mesh plus r²SCAN's change to a fine one, and they aren't shifted to the measured gap. As a check of the size, r²SCAN's lowest structures were relaxed again in the large cell. There is no spin–orbit coupling, dispersion term or vibrational energy. Each run's spin is collinear and fixed. Open shells with no net spin were tried only on dangling bonds in a covalent crystal, or where some moments had turned over by themselves. Holes on separate anions were mostly tried only with parallel spins, so their net spin is undecided.", "known_error": "Against 60 measured levels of pairs, most of them in Si and none a deep one in an oxide, this method's HSE06 missed by 0.09 eV on average and by at most 0.42, so close levels or spins may be in the wrong order, and 14 of the 60 came out metastable or at or beyond a band's edge. Against 18 measured binding energies HSE06 missed by 0.21 eV on average and by at most 0.74, nearly always binding too strongly. Other functionals' values weren't checked against measurements. Levels in wide-gap oxides and nitrides are probably less sure, since they move with the share of exact exchange. The large cell moved about 95% of r²SCAN's levels and bindings by 0.09 eV or less, though it tends to move a layered host's further. Searching 61 defects again, with three times the random moves, found a lower state in HSE06 for 5 of them, by 0.2 to 0.5 eV, and at 7 of 183 stable charges.", "definitions": "The two parts are nearest neighbours of their kinds of site, and an interstitial lies beside its partner or on an atom beside it. A binding energy is the separate parts' energy less the pair's, so it's positive where they attract. At a fixed charge the parts share it in the cheapest way that their counted states allow, which may leave a hole (h⁺) or an electron (e⁻) to the crystal. At a given Fermi level each has its own stable charge, and electrons come and go at that level. A neutral defect is the lowest of its neutral state and its charged ones with their carriers given to the crystal, at the band's edge or self-trapped. Each charge has the lowest sites, shape and spin that were found for it, so a level may join states on unlike sites. Levels are thermodynamic. Stable charges, structures and unlabelled values are HSE06's. A level at or just beyond an edge is of a localised state, and may lie inside the real gap, above all where HSE06's is too narrow. Another functional's values are for the same charges, from its own valence band, and may lie outside its own gap. They're left out where no such state was obtained in it, or its lowest isn't counted. A state isn't counted if a carrier has over 30% of its weight spread on the far half of the atoms, so shallow, hydrogen-like levels are missing, and such a donor or acceptor shows as charged across the gap. Nor is one in which the host breaks down at an extreme charge, by joining its anions with more holes than the parts bring or by further atoms leaving their sites, though most that have a milder charge's shape do count, as do most pairs with v_O at +2. Such states weren't searched in full. A state's energy is its cell's less the perfect cell's, with its electrons exchanged at the valence band's top and no reservoir for its atoms. Its nearest atoms are in Å from its middle. An atom's moment is the spin in its share of the cell, which can be a neighbour's dangling bond's. A small v is a vacancy.", "notes_with_values_in_HSE06_unless_they_name_another_method": ["Some of these results are doubtful; see the notes after them."], "band_gap_eV": {"HSE06": 6.54, "PBE0": 7.28, "r2SCAN": 5.68}, "binding_energies": {"at_fixed_charge": [{"reaction": "v_Mg(-1) + v_O(+2) → v_Mg–v_O(+1)", "binding_eV": {"HSE06": 2.0, "PBE0": 2.01, "r2SCAN": 1.91, "r2SCAN_in_the_large_cell": 1.87}}, {"reaction": "v_Mg(-2) + v_O(+2) → v_Mg–v_O(0)", "binding_eV": {"HSE06": 2.6, "PBE0": 2.61, "r2SCAN": 2.63, "r2SCAN_in_the_large_cell": 2.53}}, {"reaction": "v_Mg(-2) + v_O(+1) → v_Mg–v_O(-1)", "binding_eV": {"HSE06": 1.35, "PBE0": 1.36, "r2SCAN": 1.38, "r2SCAN_in_the_large_cell": 1.34}}, {"reaction": "v_Mg(-2) + v_O(0) → v_Mg–v_O(-2)", "binding_eV": {"HSE06": 0.12, "PBE0": 0.12, "r2SCAN": 0.14, "r2SCAN_in_the_large_cell": 0.14}}], "by_fermi_level_in_HSE06": [{"fermi_level": "the valence band's top", "reaction": "v_Mg(+2) + v_O(+2) + 3 e⁻ → v_Mg–v_O(+1)", "binding_eV": {"HSE06": 0.88}}, {"fermi_level": "mid-gap", "reaction": "v_Mg(-2) + v_O(+1) → v_Mg–v_O(0) + e⁻", "binding_eV": {"HSE06": 1.89}}, {"fermi_level": "the conduction band's bottom", "reaction": "v_Mg(-2) + v_O(0) → v_Mg–v_O(-2)", "binding_eV": {"HSE06": 0.12}}], "between_neutral_defects_in_HSE06": {"binding_eV": {"HSE06": 7.13}, "with_their_carriers_in_the_crystal": []}, "further_apart_in_r2SCAN": {"charge": 0, "about": "Some pairings beyond nearest neighbours, on the nearest pair's kinds of site, each relaxed once at its spin, with no search. A negative energy means that it's bound more strongly.", "pairings": [{"sites_apart_Å": 3.64, "energy_above_the_nearest_pair_eV": {"r2SCAN": 1.25}}, {"sites_apart_Å": 4.7, "energy_above_the_nearest_pair_eV": {"r2SCAN": 1.0}}, {"sites_apart_Å": 4.7, "energy_above_the_nearest_pair_eV": {"r2SCAN": 1.02}}]}}, "stable_charges_in_HSE06": [1, 0, -1, -2], "charge_transition_levels": [{"transition": "(+1/0)", "above_valence_band_eV": {"HSE06": 0.46, "PBE0": 0.84, "r2SCAN": -0.05, "r2SCAN_in_the_large_cell": -0.02}, "below_conduction_band_in_HSE06_eV": 6.08}, {"transition": "(0/-1)", "above_valence_band_eV": {"HSE06": 3.81, "PBE0": 4.19, "r2SCAN": 3.0, "r2SCAN_in_the_large_cell": 2.98}, "below_conduction_band_in_HSE06_eV": 2.73}, {"transition": "(-1/-2)", "above_valence_band_eV": {"HSE06": 5.01, "PBE0": 5.39, "r2SCAN": 4.33, "r2SCAN_in_the_large_cell": 4.3}, "below_conduction_band_in_HSE06_eV": 1.53}], "parts_alone": {"v_Mg": {"stable_charges_in_HSE06": [2, 1, 0, -1, -2], "charge_transition_levels": [{"transition": "(+2/+1)", "above_valence_band_eV": {"HSE06": 0.03, "PBE0": 0.4, "r2SCAN": -0.37, "r2SCAN_in_the_large_cell": -0.3}, "below_conduction_band_in_HSE06_eV": 6.51}, {"transition": "(+1/0)", "above_valence_band_eV": {"HSE06": 0.34, "PBE0": 0.7, "r2SCAN": -0.09, "r2SCAN_in_the_large_cell": -0.07}, "below_conduction_band_in_HSE06_eV": 6.2}, {"transition": "(0/-1)", "above_valence_band_eV": {"HSE06": 0.75, "PBE0": 1.13, "r2SCAN": 0.28, "r2SCAN_in_the_large_cell": 0.27}, "below_conduction_band_in_HSE06_eV": 5.79}, {"transition": "(-1/-2)", "above_valence_band_eV": {"HSE06": 1.06, "PBE0": 1.43, "r2SCAN": 0.66, "r2SCAN_in_the_large_cell": 0.65}, "below_conduction_band_in_HSE06_eV": 5.48}]}, "v_O": {"stable_charges_in_HSE06": [2, 1, 0], "charge_transition_levels": [{"transition": "(+2/+1)", "above_valence_band_eV": {"HSE06": 2.56, "PBE0": 2.93, "r2SCAN": 1.76, "r2SCAN_in_the_large_cell": 1.79}, "below_conduction_band_in_HSE06_eV": 3.98}, {"transition": "(+1/0)", "above_valence_band_eV": {"HSE06": 3.78, "PBE0": 4.15, "r2SCAN": 3.08, "r2SCAN_in_the_large_cell": 3.1}, "below_conduction_band_in_HSE06_eV": 2.76}]}}, "states": [{"method": "HSE06", "charge": 2, "stable_for_fermi_levels_eV": null, "net_spin_μB": 2, "structure": "A 6-fold site of Mg is empty. A 6-fold site of O is empty. The two empty sites are 2.10 Å apart. Its largest moments, in μB, are 0.79 on O, 0.73 on O, 0.12 on O and 0.10 on O.", "energy_eV": {"HSE06": 2498.016}, "of_which_Kumagai_Oba_correction_eV": 0.313}, {"method": "HSE06", "charge": 1, "stable_for_fermi_levels_eV": [0.0, 0.46], "net_spin_μB": 1, "structure": "A 6-fold site of Mg is empty. A 6-fold site of O is empty. The two empty sites are 2.10 Å apart. Its largest moments, in μB, are 0.80 on O.", "energy_eV": {"HSE06": 2497.929}, "of_which_Kumagai_Oba_correction_eV": -0.007, "nearest_atoms": ["O 0.00 -3.14 0.00", "O 0.00 -1.03 2.23", "O 2.23 -1.03 0.00", "O -2.23 -1.03 0.00", "O 0.00 -1.03 -2.23", "Mg 0.00 3.33 0.00", "Mg 0.00 0.99 2.29", "Mg -2.29 0.99 0.00", "Mg 2.29 0.99 0.00", "Mg 0.00 0.99 -2.29", "O 0.00 3.08 2.05", "O 2.05 3.08 0.00", "O -2.05 3.08 0.00", "O 0.00 3.08 -2.05", "Mg 2.05 -1.05 -2.05", "Mg 2.05 -1.05 2.05", "Mg -2.05 -1.05 2.05", "Mg -2.05 -1.05 -2.05", "O 2.05 1.04 2.05", "O -2.05 1.04 2.05", "O 2.05 1.04 -2.05", "O -2.05 1.04 -2.05"], "next_state_found": {"method": "HSE06", "higher_by_eV": {"HSE06": 0.19}, "net_spin_μB": 1, "structure": "A 6-fold site of Mg is empty. A 6-fold site of O is empty. The two empty sites are 2.10 Å apart. Its largest moments, in μB, are 0.75 on O."}}, {"method": "HSE06", "charge": 0, "stable_for_fermi_levels_eV": [0.46, 3.81], "net_spin_μB": 0, "structure": "A 6-fold site of Mg is empty. A 6-fold site of O is empty. The two empty sites are 2.10 Å apart.", "energy_eV": {"HSE06": 2498.389}, "of_which_Kumagai_Oba_correction_eV": 0, "nearest_atoms": ["O 0.00 -3.28 0.00", "O 0.00 -1.01 -2.24", "O 0.00 -1.01 2.24", "O 2.24 -1.01 0.00", "O -2.24 -1.01 0.00", "Mg 0.00 3.33 0.00", "Mg 0.00 0.99 2.30", "Mg 0.00 0.99 -2.30", "Mg -2.30 0.99 0.00", "Mg 2.30 0.99 0.00", "Mg 0.00 -3.09 2.03", "Mg 2.03 -3.09 0.00", "Mg 0.00 -3.09 -2.03", "Mg -2.03 -3.09 0.00", "Mg 2.04 -1.05 2.04", "Mg -2.04 -1.05 -2.04", "Mg -2.04 -1.05 2.04", "Mg 2.04 -1.05 -2.04", "O 0.00 3.08 -2.05", "O 0.00 3.08 2.05", "O 2.05 3.08 0.00", "O -2.05 3.08 0.00", "O 2.05 1.05 2.06", "O -2.05 1.05 -2.06", "O -2.06 1.05 2.05", "O 2.06 1.05 -2.05"]}, {"method": "HSE06", "charge": -1, "stable_for_fermi_levels_eV": [3.81, 5.01], "net_spin_μB": 1, "structure": "A 6-fold site of Mg is empty. A 6-fold site of O is empty. The two empty sites are 2.10 Å apart. Its largest moments, in μB, are 0.18 on Mg, 0.14 on Mg, 0.14 on Mg, 0.14 on Mg and 0.14 on Mg.", "energy_eV": {"HSE06": 2502.202}, "of_which_Kumagai_Oba_correction_eV": 0.344, "nearest_atoms": ["Mg 3.22 0.00 0.00", "Mg 0.99 0.00 -2.18", "Mg 0.99 0.00 2.18", "Mg 0.99 -2.18 0.00", "Mg 0.99 2.18 0.00", "O -3.29 0.00 0.00", "O -1.03 0.00 2.24", "O -1.03 0.00 -2.24", "O -1.03 -2.24 0.00", "O -1.03 2.24 0.00", "Mg -3.08 0.00 2.03", "Mg -3.08 -2.03 0.00", "Mg -3.08 0.00 -2.04", "Mg -3.09 2.03 0.00", "Mg -1.05 2.04 -2.03", "Mg -1.05 2.04 2.03", "Mg -1.05 -2.04 -2.04", "Mg -1.05 -2.04 2.04"]}, {"method": "HSE06", "charge": -2, "stable_for_fermi_levels_eV": [5.01, 6.54], "net_spin_μB": 0, "structure": "A 6-fold site of Mg is empty. A 6-fold site of O is empty. The two empty sites are 2.10 Å apart.", "energy_eV": {"HSE06": 2507.215}, "of_which_Kumagai_Oba_correction_eV": 1.044, "nearest_atoms": ["Mg 0.99 0.00 -2.06", "Mg 0.99 0.00 2.07", "Mg 0.99 -2.07 0.00", "Mg 0.99 2.07 0.00", "Mg 3.12 0.00 0.00", "O -3.29 0.00 0.00", "O -1.05 0.00 2.25", "O -1.05 0.00 -2.25", "O -1.05 -2.25 0.00", "O -1.05 2.25 0.00", "Mg -1.05 2.03 -2.03", "Mg -1.05 2.03 2.03", "Mg -3.09 0.00 2.03", "Mg -3.09 -2.03 0.00", "Mg -3.08 0.00 -2.04", "Mg -1.05 -2.04 2.03", "Mg -1.05 -2.04 -2.03", "Mg -3.09 2.04 0.00"]}], "search": {"charges_tried": [-4, -3, -2, -1, 0, 1, 2], "r2SCAN_relaxations_in_the_small_cell": 227, "r2SCAN_relaxations_in_the_main_cell": 12, "HSE06_relaxations": 11}, "host_crystal": {"lattice": "relaxed in r²SCAN", "primitive_cell_Å": ["2.1022 -2.1022 0.0000", "-2.1022 0.0000 -2.1022", "2.1022 2.1022 0.0000"], "atoms_Å": ["Mg 0.0000 0.0000 0.0000", "O 2.1022 0.0000 0.0000"], "static_permittivity_in_r2SCAN_xx_yy_zz": [9.8, 9.8, 9.8], "supercells": {"small": {"atoms": 78, "nearest_image_Å": 9.9}, "main": {"atoms": 160, "nearest_image_Å": 12.6, "matrix": [[1, 4, 5], [-1, -2, 3], [3, -2, -1]], "k_point": [0.23, -0.23, -0.25]}, "large": {"atoms": 350, "nearest_image_Å": 16}}}, "notes_on_the_results": {"notes_with_values_in_HSE06_unless_they_name_another_method": ["v_Mg(+2) has another spin within 0.1 eV, so its spin is undecided."]}, "run_times": ["search of many r²SCAN relaxations, four at a time, in the small cell, 12 runs (76 to 77 atoms): 283 to 1,259 s each on 16 vCPUs (AMD EPYC).", "r²SCAN relaxation, in the main cell, 16 runs: 32 to 153 s each on 8 vCPUs (AMD EPYC).", "HSE06 band edges, in the primitive cell (2 atoms): 10 s on 32 vCPUs (AMD EPYC).", "r²SCAN band edges, in the primitive cell, 2 runs (2 atoms): 6 to 21 s each on 32 vCPUs (AMD EPYC).", "HSE06 relaxation, in the main cell, 12 runs: 5 to 18 s each on one H100.", "r²SCAN relaxation, in the large cell, 6 runs: 6 to 10 s each on one H100.", "PBE0 relaxation, in the main cell, 6 runs: 5 to 11 s each on one H100.", "PBE0 band edges, in the primitive cell (2 atoms): 7 s on 32 vCPUs (AMD EPYC)."]}